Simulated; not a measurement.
{"title": "Diffusion of Y through TiN, by Ti vacancies", "series": ["Guests in TiN, on the Ti site", "Y in conducting nitrides, on a metal's site"], "method": "Plane-wave PAW DFT in our DFT code, in a neutral periodic cell of the ideal crystal, of fixed size, at 0 K, with no zero-point energy or spin–orbit coupling. The learned potential PET-OMat-S 1.0 proposed starting structures, and gives none of the values. r²SCAN relaxed them with quicker settings: a 2×2×2 k-mesh, a smearing of 0.2 eV, coarser grids, larger cores for a host's late metals, and plane waves that fade out around 390 eV. r²SCAN's energies are single points at those structures, on a 6×6×6 mesh (interpolated from a coarser one) with that cutoff at 510 eV and a search for lower electronic and magnetic states, and are extrapolated from a smearing of 0.1 eV to none. PBEsol, RPBE and optB86b-vdW gave single points on the coarse mesh, with spin only where r²SCAN has moments and with those structures stretched to each one's own lattice, and take r²SCAN's correction for the mesh.", "search": "The potential found 3 forms and tried 28 paths between them. r²SCAN then made 4 relaxations, screened the saddles that could matter by single points, and made 2 climbing-image elastic bands, from bent starts. No saddle's vibrations were calculated. The search allows one vacancy, within 5.4 Å of the guest, and at most one host atom on a wrong site, so it leaves out clusters of vacancies. This is diffusion through the perfect lattice, while in a real film grain boundaries are often much faster.", "definitions": "The migration barrier is the highest saddle of the lowest path found on which the guest can travel without end, over the defect's lowest form. The pair has to travel as a whole, so the vacancy must also get round the guest, or leave it and come back. A binding energy is positive where the two attract. The activation energies are the highest saddle over the lone guest on its site, with and without the cost of making the vacancy, and hold at low temperature while few guests are paired. But where a vacancy costs less than the binding energy, most guests on these sites are paired in equilibrium, so the one with equilibrium vacancies counts from the pair, and equals the migration barrier. Clusters aren't allowed for. A guest that prefers another sort of site has to pay that difference too. A removed host atom goes to a reservoir at either of two limits. Each is where the host meets that pure element (hexagonal close-packed Ti; N₂ gas) or, if that comes first, where the other element's vacancies cost nothing. Each method has its own limits, which are named as in r²SCAN. These are outer bounds, which ignore antisites, the host's other compounds and any that the guest would form. A relaxation volume is by how much the defect would swell a free crystal, and directions are on the conventional cell's three axes.", "known_errors": "Against measurements, the main method's activation energies with equilibrium vacancies, taken at a pure element's chemical potential or midway between the two and not at these records' narrower limits, were 51% off on average (2.25 eV, and at worst 101% too high, for Mo in MoSi₂) for 10 cases in TiC, ZrC, NbC, NiAl, MoSi₂, TiSi₂, CoSi₂ and TiN, and 9 were too high. That misses our mark for the values. The other functionals erred alike. The cell's size and the search's limits explain a part. The rest, which wasn't tested, is probably that real samples are off stoichiometry, and diffuse by clusters of defects or along boundaries. So diffusion in a real film may be many decades faster. The barrier wasn't checked apart from the other terms. In tests, a final mesh 1.6 times as dense moved 9 barriers by 0.01 eV on average (0.4% of their size, and 0.03 eV at most), and 21 vacancies' formation energies by 0.03 eV on average (1.4% of their size, and 0.13 eV at most). Cells of twice the size moved 14 barriers by 0.09 eV on average (3.0% of their size, and 0.39 eV at most), and 12 vacancies' formation energies by 0.07 eV on average (2.3% of their size, and 0.29 eV at most). VASP in our DFT code's place moved 7 barriers by 0.01 eV on average (0.3% of their size, and 0.02 eV at most), and 4 vacancies' formation energies by 0.01 eV on average (0.3% of their size, and 0.02 eV at most). The search can miss a lower path or form. Of 53 routes that a test searched again, twice as hard and with other potentials, 4 ended with a saddle or a resting form over 0.1 eV lower, and 2 with one that much higher, by up to 23% of the barrier. Binding energies are less sure in proportion. The denser mesh moved 7 of them by 0.03 eV on average (9% of their size, and 0.06 eV at most), and the larger cells moved 10 by 0.04 eV (10%, and 0.14 eV at most).", "host": {"name": "TiN", "structure": "rock salt", "space_group": "Fm-3m (225)", "r²SCAN lattice constants, Å": [4.232, 4.232, 4.232], "r²SCAN bulk modulus, GPa": 296, "supercell": "128 sites, at least 11.97 Å from their images", "formation energy, eV per atom": {"r²SCAN": -1.95, "PBEsol": -1.93, "RPBE": -1.52, "optB86b-vdW": -1.94}, "r²SCAN mean Bader charges, e": {"Ti": 1.83, "N": -1.83}, "r²SCAN chemical potentials, in eV from the pure elements'": {"Ti-rich (where N vacancies cost nothing)": {"Ti": -0.89, "N": -3.01}, "N-rich (where Ti vacancies cost nothing)": {"Ti": -3.11, "N": -0.8}}}, "values": {"migration barrier, eV": {"r²SCAN": 3.61, "PBEsol": 3.73, "RPBE": 3.37, "optB86b-vdW": 3.62}, "vacancy's formation energy, eV": {"against pure Ti": {"r²SCAN": 3.11, "PBEsol": 3.63, "RPBE": 2.75, "optB86b-vdW": 3.46}, "Ti-rich (where N vacancies cost nothing)": {"r²SCAN": 2.22, "PBEsol": 2.54, "RPBE": 1.76, "optB86b-vdW": 2.52}, "N-rich (where Ti vacancies cost nothing)": {"r²SCAN": 0.0, "PBEsol": 0.0, "RPBE": 0.0, "optB86b-vdW": 0.0}}, "activation energy with equilibrium vacancies, eV": {"Ti-rich (where N vacancies cost nothing)": {"r²SCAN": 5.76, "PBEsol": 6.23, "RPBE": 5.08, "optB86b-vdW": 6.08}, "N-rich (where Ti vacancies cost nothing)": {"r²SCAN": 3.61, "PBEsol": 3.73, "RPBE": 3.37, "optB86b-vdW": 3.62}}, "binding energy of the lowest pair, eV": {"r²SCAN": 0.06, "PBEsol": 0.04, "RPBE": 0.06, "optB86b-vdW": 0.05}, "activation energy at a fixed concentration of vacancies, eV": {"r²SCAN": 3.55, "PBEsol": 3.69, "RPBE": 3.32, "optB86b-vdW": 3.57}, "r²SCAN binding energy of a pair 5.18 Å apart, partly with the quicker settings, eV": 0.05, "the path's highest hop that moves the guest": {"in which": "the guest moves 2.81 Å", "its top over the lowest pair, eV": {"r²SCAN": 3.61, "PBEsol": 3.69, "RPBE": 3.37, "optB86b-vdW": 3.59}}, "directions": "That barrier is for travel in all three dimensions.", "agreement": "r²SCAN, PBEsol, RPBE and optB86b-vdW put the migration barrier from 3.37 to 3.73 eV, a spread of 10% of r²SCAN's value."}, "rates": {"about": "Each is log₁₀ of a rate in s⁻¹, as ν exp(−E/kT) with that functional's energy. ν is 5 THz, the frequency in a sine-shaped well of the limiting hop's r²SCAN height, length and mass. That leaves out the entropy and the number of equivalent hops, which can add two or more decades, and an error of 0.1 eV is 0.75 decades at 400 °C.", "one pair's passages over the highest saddle": {"100 °C": {"r²SCAN": -36.1, "PBEsol": -37.7, "RPBE": -32.9, "optB86b-vdW": -36.2}, "400 °C": {"r²SCAN": -14.3, "PBEsol": -15.2, "RPBE": -12.6, "optB86b-vdW": -14.4}, "800 °C": {"r²SCAN": -4.3, "PBEsol": -4.8, "RPBE": -3.1, "optB86b-vdW": -4.3}}}, "the lowest form, in r²SCAN": {"form": "The guest is on a site of Ti, 0.09 Å from its centre. Empty site: Ti (2.9 Å from the guest).", "guest's nearest atoms' distances, Å": {"N": [2.21, 2.21, 2.24, 2.24, 2.28, 2.28]}, "guest's Bader charge, e": 1.85, "guest's Bader volume, Å³": 10.9, "guest's moment, μB": 0.0, "relaxation volume, Å³": 6.8, "atoms around the guest (x y z from it, Å)": "N 0.00 -0.18 2.20; N 0.00 2.20 -0.18; N 2.24 -0.06 -0.06; N -2.24 -0.06 -0.06; N 0.00 -2.28 -0.06; N 0.00 -0.06 -2.28; Ti 2.12 2.10 -0.03; Ti 2.12 -0.03 2.10; Ti -2.12 -0.02 2.10; Ti -2.12 2.10 -0.02; Ti 0.00 -2.24 2.09; Ti 0.00 2.09 -2.24; Ti -2.14 -2.21 -0.06; Ti -2.14 -0.06 -2.21; Ti 2.14 -0.06 -2.21; Ti 2.14 -2.21 -0.06; Ti 0.00 -2.20 -2.21"}, "the highest saddle, in r²SCAN": {"on a hop in which": "the guest moves 2.81 Å", "guest's nearest atoms' distances, Å": {"N": [2.03, 2.03, 2.53, 2.53, 2.55, 2.55]}, "guest's Bader charge, e": 1.91, "guest's Bader volume, Å³": 12.1, "guest's moment, μB": 0.0, "relaxation volume, Å³": 10.3, "atoms around the guest (x y z from it, Å)": "N -0.02 -1.44 1.44; N -0.02 1.44 -1.44; N 2.09 -1.01 -1.01; N 2.09 1.01 1.01; N -2.11 1.01 1.01; N -2.12 -1.01 -1.01; Ti 2.24 -1.16 1.16; Ti 2.24 1.16 -1.16; Ti -2.26 -1.15 1.16; Ti -2.26 1.16 -1.15; N -0.01 -1.04 -3.23; N -0.01 -3.23 -1.04; N -0.01 3.23 1.04; N -0.01 1.04 3.23; Ti -0.01 1.03 -3.27; Ti -0.01 -3.27 1.03; Ti -0.01 -1.03 3.27; Ti -0.01 3.27 -1.03"}, "path": {"about": "Energies here are r²SCAN's with the quicker settings, over form A, which is the lowest with the final ones. These hops can be repeated without end, and each round advances the guest by 1.5 Å along [1 1 0] on average.", "forms": {"A": {"energy, eV": 0.0, "form": "The guest is on a site of Ti, 0.09 Å from its centre. Empty site: Ti (2.9 Å from the guest)."}, "B": {"energy, eV": 0.01, "form": "The guest is on a site of Ti, 0.01 Å from its centre. Empty site: Ti (5.2 Å from the guest)."}}, "hops": [{"from": "A", "to": "B", "in which": "an atom of Ti moves 2.81 Å", "top, eV": 3.62}, {"from": "B", "to": "A", "in which": "an atom of Ti moves 2.81 Å", "top, eV": 3.62}, {"from": "A", "to": "A", "in which": "the guest moves 2.81 Å", "top, eV": 3.63}]}, "run_times": ["r²SCAN relaxation of the perfect supercell, in our DFT code (128 atoms): 56 s on 16 vCPUs (AMD EPYC).", "r²SCAN single points at the full cutoff, on the fine mesh with a search for lower electronic states, and on the coarse mesh, in our DFT code, 2 runs (127 to 128 atoms): 344 to 407 s each on 32 vCPUs (AMD EPYC).", "single points in PBEsol, RPBE, optB86b-vdW, in our DFT code, 2 runs (127 to 128 atoms): 116 to 128 s each on 8 vCPUs (AMD EPYC).", "relaxations of a reference crystal or molecule in each functional, in our DFT code, 8 runs (2 atoms): 6 to 18 s each on 8 vCPUs (AMD EPYC).", "a search for forms and paths with the learned potential PET-OMat-S 1.0, which only proposes structures (127 atoms): 391 s on 8 vCPUs (AMD EPYC).", "a stretch of the search for the lowest path, which is many r²SCAN relaxations and elastic bands, in our DFT code (127 atoms): 42 s on one H100.", "r²SCAN single points at the full cutoff, on the fine mesh with a search for lower electronic states, and on the coarse mesh, in our DFT code, 4 runs (127 to 128 atoms): 34 to 36 s each on one H100.", "single points in PBEsol, RPBE, optB86b-vdW, in our DFT code, 2 runs (127 to 128 atoms): 12 to 21 s each on one H100.", "a search for single sites' forms with the learned potential PET-OMat-S 1.0, which only proposes structures, 2 runs (127 to 128 atoms): 47 to 436 s each on 4 vCPUs (AMD EPYC).", "r²SCAN relaxations of one site, in our DFT code, 2 runs (127 to 128 atoms): 64 to 120 s each on 8 vCPUs (AMD EPYC, AMD EPYC 9755)."]}